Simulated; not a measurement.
{"title": "I• breaking the Si–Si back bond of (*Si)(*SiH)₂SiI, on Si(110), with one H on each top Si atom", "sort": "a radical's attack on a back bond", "process": "chemical etching, by neutral molecules or atoms in a vacuum, with no ions, light or solvent", "equation": "(*Si)(*SiH)₂SiI + I(g) → (*SiH)₂SiI₂ + *Si•", "notation": "A star marks an atom that is bound to the rest of the solid, a dot a dangling bond, and (g) one molecule or atom in the gas.", "surface": "Si(110), with one H on each top Si atom. On the reacting Si atom, I took the place of H.", "molecules": ["I, iodine atom"], "series": [{"series": "A radical breaks one of a surface atom's bonds (the etchant: I; the surface: Si(110), with one H on each top Si atom; the site: 1; the atom's end groups: I; the atom's bonds to the solid: 3; the atom that the radical attacks: the reacting one; the kind of bond: one to the solid)", "what_changes": "the bond", "here": "to *Si (a back bond)"}, {"series": "A radical breaks one of a surface atom's bonds (the etchant: I; the atom's end groups: I; the atom's bonds to the solid: 3; the atom that the radical attacks: the reacting one; the kind of bond: one to the solid)", "what_changes": "the surface and its site, and where an atom has unlike bonds the one that breaks", "here": "Si(110), with one H on each top Si atom; site 1; (*Si)(*SiH)₂SiI; bond to *Si (a back bond)"}, {"series": "A radical breaks one of a surface atom's bonds (the etchant: I; the surface: Si(110), with one H on each top Si atom; the site: 1; the atom's end groups at first: I; the atom that the radical attacks: the reacting one; the kind of bond: one to the solid; the earlier steps' gas: HI)", "what_changes": "the number of earlier steps on that atom, and where an atom has unlike bonds the one that breaks", "here": "0, (*Si)(*SiH)₂SiI, bond to *Si (a back bond)"}, {"series": "A radical breaks one of a surface atom's bonds (the etchant: X; the surface: Si(110), with one H on each top Si atom; the site: 1; the bond: to *Si (a back bond); the atom's end groups: X; the atom's bonds to the solid: 3; the atom that the radical attacks: the reacting one)", "what_changes": "the halogen X", "here": "I"}], "method": {"slab": "The slab was cut from the bulk crystal, with 5 atomic layers and an H-capped back. The lowest layer and its H are held. For this record DFT relaxed all but the 24 held atoms of the slab's 84 (Si₆₀H₂₃I), in a periodic cell of 11.53 by 10.87 Å at 90° (1.25 nm²) that is 25 Å high.", "dft": "Plane-wave PAW DFT, with a cutoff of 510 eV (around which the plane waves fade out), a 2×2 mesh of k-points shifted from Γ by 0.5 and 0.5 of a step, Gaussian smearing of 0.01 eV and a dipole correction. Each gas is one molecule in a box, at the same cutoff. Structures were converged on r²SCAN+rVV10's own forces, to 0.03 eV/Å unless a doubt says otherwise, by our optimiser, in which a learned potential only chooses the next point. Each energy is then a single point with a search for lower electronic states, magnetic ones included. The values in HSE06-D3(BJ), rev-vdW-DF2 and RPBE are such single points on r²SCAN+rVV10's structures, and not those methods' own minima or saddles. RPBE has no dispersion term, so can put a state that dispersion binds, as it does a large adsorbed molecule, far too high.", "search": "Paths were searched with the potential PET-MAD (PET-MAD-S 1.6, learned from r²SCAN without spin), with D3(BJ) added. From 1 choice of reacting atoms it relaxed 95 poses with the bonds half made, tried to climb from 1 of them to saddles, and drove the bonds from 10 other starts, and found 11 paths, repeats included. 2 of the lowest paths were then tried in DFT. The record gives one that runs downhill from the gas if there is one, and otherwise the lowest, preferring those without side reactions. Each saddle has a negative curvature in DFT, and was followed down on both sides. A lower path, or another reaction altogether, may exist. Any barrier between the gas and the path's start wasn't searched for in DFT. Beside those counts, a second search from 21 new starts, with another learned potential, offered DFT one further path. Paths that begin after some other reaction were refused. The lowest product was also sought by a second search, from new starts. Products with no other broken bond were also sought from every side of the bond. In a further try DFT led the etchant to the bond along 5 open lines, which PET-MAD had helped to choose. On a line, one of the etchant's atoms was held near points 0.2 Å apart while the rest relaxed roughly, and was then let go. Saddles were sought freely from the humps of any line that ended as asked. Of 5 starts, 2 gave the step's new bonds with no other change, and 1 took the etchant to another atom or bond. That gave no sound path that is over 0.1 eV lower.", "clusters": "A value “on a cluster” is the slab's in HSE06-D3(BJ), plus the named method's less HSE06-D3(BJ)'s on H15I2Si7, which is cut from each structure around the reacting atoms, with H on its 13 cut bonds. A gas is its own cluster. Those runs are the DFT code's, all-electron and scalar-relativistic, with the functionals in x2c-TZVPPall with added diffuse functions, and with no counterpoise correction. CCSD(T) is on restricted Hartree–Fock orbitals, with a frozen core and frozen natural orbitals, in x2c-TZVPPall, and MP2 adds the step to x2c-QZVPPall with diffuse functions, without extrapolating. Whatever the cluster leaves out, such as most of a molecule's binding by dispersion, stays the hybrid's. As a test of the cut, the change from r²SCAN+rVV10 to HSE06-D3(BJ) in the barrier differs by 0.02 eV between cluster and slab, or 2% of that value.", "zero_point_terms": "They are harmonic, from the vibrations of 11 atoms at and around the reacting bonds, with all the others held.", "warnings": "The optimiser's points go through the program's interface for dynamics, which can warn of a trajectory's energy whenever the search jumps to an unrelated structure. A real change of electronic state at a given structure shows against its single point, and is then listed as a doubt."}, "known_errors": ["For five abstractions of H from silanes and germane by H or Br atoms in the gas, whose measured activation energies are 0.03 to 0.22 eV, r²SCAN+rVV10 and HSE06-D3(BJ) gave no barrier, and CCSD(T) on r²SCAN+rVV10's paths was 67% too low, so all missed our mark. The highest step of one atom's removal didn't predict the measured activation energies of eight whole etches of Si and SiO₂, and missed our mark. Three of those, all by halogens or their atoms, had a stage for which no path to a stable product was found, and the other five were off by 0.8 eV on average (about 80%).", "In a random 44 steps with a whole barrier, a harder search from another seed moved that by a mean 0.04 eV (3%), and lowered no highest saddle by over 0.05 eV, but in two it found only a barrier 0.3 or 0.5 eV (5 or 48%) higher. Of eight with a partial or stray path, it lowered one by 1.05 eV (75% of those barriers' mean). Of 11 with no barrier, it gave a saddle in one. ", "Energies are electronic ones, extrapolated to no smearing, with no zero-point, thermal or entropy terms and no spin–orbit coupling. They hold for this slab and coverage, and the slab's size wasn't varied for this case.", "A radical's barrier depends on the side from which it comes, and even a harder search can miss the best side. "], "doubts": ["Semilocal DFT spreads an unpaired electron too widely, which usually lowers a radical's barriers, and can remove them.", "Spin–orbit coupling is left out. It lowers a free halogen atom more than a bound one, so energies from the gas are too low, slightly for Cl and most for I."], "reacting_bonds": {"mechanism_searched": "The radical binds to the reacting Si atom, and the bond parts. An attack on the bond's other atom is another step.", "site_and_mechanism": "directly", "bonds_to_form": ["Si49–I85"], "bonds_to_break": ["Si49–Si46"]}, "outcome": "One saddle was found on the path.", "values": [{"quantity": "barrier", "definition": "The energy of the saddle less that of the path's start.", "eV": {"r²SCAN+rVV10": 0.75, "CCSD(T) on a cluster": 0.83, "HSE06-D3(BJ)": 0.77, "rev-vdW-DF2": 0.64, "RPBE": 0.9, "ωB97M-V on a cluster": 0.91}, "agreement": "The slab's 3 methods with dispersion span 0.13 eV, or 17% of r²SCAN+rVV10's value.", "zero_point_term_to_add_eV": {"r²SCAN+rVV10": -0.02}}, {"quantity": "saddle's energy from the gas", "definition": "The energy of the saddle less that of the reactants apart. It's negative where the saddle lies below the gas's level.", "eV": {"r²SCAN+rVV10": 0.21, "CCSD(T) on a cluster": 0.46, "HSE06-D3(BJ)": 0.19, "rev-vdW-DF2": 0.03, "RPBE": 0.63, "ωB97M-V on a cluster": 0.51}, "agreement": "The slab's 3 methods with dispersion agree on the sign, and span 0.18 eV, or 86% of r²SCAN+rVV10's value. RPBE, without dispersion, has the same sign as r²SCAN+rVV10.", "zero_point_term_to_add_eV": {"r²SCAN+rVV10": -0.02}}, {"quantity": "reverse barrier", "definition": "The energy of the saddle less that of the path's end.", "eV": {"r²SCAN+rVV10": 0.59, "CCSD(T) on a cluster": 0.72, "HSE06-D3(BJ)": 0.64, "rev-vdW-DF2": 0.44, "RPBE": 0.59, "ωB97M-V on a cluster": 0.78}, "agreement": "The slab's 3 methods with dispersion span 0.20 eV, or 34% of r²SCAN+rVV10's value.", "zero_point_term_to_add_eV": {"r²SCAN+rVV10": -0.02}}, {"quantity": "adsorption energy", "definition": "The energy of the path's start less that of the reactants apart. It's negative where the gas binds, before it reacts. Only places near the reacting sites were searched.", "eV": {"r²SCAN+rVV10": -0.54, "CCSD(T) on a cluster": -0.37, "HSE06-D3(BJ)": -0.58, "rev-vdW-DF2": -0.61, "RPBE": -0.26, "ωB97M-V on a cluster": -0.4}, "agreement": "The slab's 3 methods with dispersion agree on the sign, and span 0.07 eV, or 13% of r²SCAN+rVV10's value. RPBE, without dispersion, has the same sign as r²SCAN+rVV10.", "zero_point_term_to_add_eV": {"r²SCAN+rVV10": 0.0}}, {"quantity": "reaction energy", "definition": "The energy of the path's end less that of the reactants apart. It's negative where the step releases energy. The product is the minimum in which this path ends, and may not be the lowest.", "eV": {"r²SCAN+rVV10": -0.38, "CCSD(T) on a cluster": -0.26, "HSE06-D3(BJ)": -0.46, "rev-vdW-DF2": -0.4, "RPBE": 0.04, "ωB97M-V on a cluster": -0.27}, "agreement": "The slab's 3 methods with dispersion agree on the sign, and span 0.08 eV, or 21% of r²SCAN+rVV10's value. RPBE, without dispersion, has the opposite sign to r²SCAN+rVV10.", "zero_point_term_to_add_eV": {"r²SCAN+rVV10": 0.0}}], "rate_constants": {"about": "log₁₀ of rates in s⁻¹ over one saddle at one site, by harmonic transition-state theory. Each takes its method's energies, and r²SCAN+rVV10's quantum vibrations of the atoms that the zero-point terms cover, with those under 50 cm⁻¹ raised to that. The spread is that of the methods with dispersion. It isn't the whole error, since tunnelling, other paths, anharmonic motion and the other atoms' entropy are left out. None is given where a barrier is too low for the theory, or from a molecule that the method binds by under 3kT. They haven't been checked against measurements, and aren't rates of growth or etching.", "tables": [{"of": "From the gas over the saddle. It's for a free site and an ideal gas at 1 Torr, and holds while adsorbed molecules mostly desorb again. None is given where they would mostly fill the site.", "rates": [{"celsius": 25, "log10_per_second": {"r²SCAN+rVV10": null, "CCSD(T) on a cluster": -3.8, "HSE06-D3(BJ)": null, "rev-vdW-DF2": null, "RPBE": -6.7, "ωB97M-V on a cluster": -4.6}}, {"celsius": 250, "log10_per_second": {"r²SCAN+rVV10": 2.1, "CCSD(T) on a cluster": -0.3, "HSE06-D3(BJ)": 2.4, "rev-vdW-DF2": 3.8, "RPBE": -1.9, "ωB97M-V on a cluster": -0.7}, "spread_in_decades": 4.5}, {"celsius": 600, "log10_per_second": {"r²SCAN+rVV10": 3.1, "CCSD(T) on a cluster": 1.6, "HSE06-D3(BJ)": 3.2, "rev-vdW-DF2": 4.1, "RPBE": 0.6, "ωB97M-V on a cluster": 1.3}, "spread_in_decades": 2.8}]}, {"of": "From the path's start over the saddle. The molecule can desorb instead, so this doesn't rank gases by how readily they react.", "rates": [{"celsius": 25, "log10_per_second": {"r²SCAN+rVV10": 0.3, "CCSD(T) on a cluster": -1.0, "HSE06-D3(BJ)": 0.0, "rev-vdW-DF2": 2.2, "RPBE": -2.1, "ωB97M-V on a cluster": -2.4}, "spread_in_decades": 4.6}, {"celsius": 250, "log10_per_second": {"r²SCAN+rVV10": 5.8, "CCSD(T) on a cluster": 5.0, "HSE06-D3(BJ)": 5.6, "rev-vdW-DF2": 6.8, "RPBE": 4.4, "ωB97M-V on a cluster": 4.2}, "spread_in_decades": 2.6}, {"celsius": 600, "log10_per_second": {"r²SCAN+rVV10": 8.7, "CCSD(T) on a cluster": 8.2, "HSE06-D3(BJ)": 8.6, "rev-vdW-DF2": 9.3, "RPBE": 7.9, "ωB97M-V on a cluster": 7.7}, "spread_in_decades": 1.6}]}, {"of": "Backwards from the path's end over the saddle.", "rates": [{"celsius": 25, "log10_per_second": {"r²SCAN+rVV10": 2.9, "CCSD(T) on a cluster": 0.7, "HSE06-D3(BJ)": 2.1, "rev-vdW-DF2": 5.5, "RPBE": 2.9, "ωB97M-V on a cluster": -0.2}, "spread_in_decades": 5.7}, {"celsius": 250, "log10_per_second": {"r²SCAN+rVV10": 7.2, "CCSD(T) on a cluster": 5.9, "HSE06-D3(BJ)": 6.7, "rev-vdW-DF2": 8.7, "RPBE": 7.2, "ωB97M-V on a cluster": 5.4}, "spread_in_decades": 3.3}, {"celsius": 600, "log10_per_second": {"r²SCAN+rVV10": 9.5, "CCSD(T) on a cluster": 8.7, "HSE06-D3(BJ)": 9.2, "rev-vdW-DF2": 10.4, "RPBE": 9.5, "ωB97M-V on a cluster": 8.4}, "spread_in_decades": 2.0}]}]}, "notes": ["A separate search over sites and conformers found no product of this equation alone that lies more than 0.05 eV below this path's.", "HSE06-D3(BJ)'s values, and those on a cluster that build on them, are less sure, since the program warned of the saddle (dispersion reference change)."], "states": {"about": "All of these are r²SCAN+rVV10's, unless a key names another method. An atom's number is its place in the cell, and a bonded neighbour is any atom within about 1.3 times the sum of the covalent radii, which at a saddle can be a mere contact. Energies count from the surface before the step, with any arriving gas far away. An imaginary wavenumber is from DFT's curvature along a direction that the optimiser's model gave, so its size is a lower limit. Stiff vibrations are the harmonic ones above 1300 cm⁻¹, of the atoms around the reacting bonds alone. Bader's charges are left out where their basins were doubtful, and on a slab with covalent bonds between like atoms, where their signs can mislead. Löwdin's are on another scale, and are too positive by the electrons that their orbitals miss, as their mean shows. Atoms' moments are Hirshfeld's. A slab's gap and edges are those of the whole thin slab at its k-points, surface states and underside included, so they aren't the material's own. Those points omit Γ, so they can overstate even the slab's gap, and serve only to compare states. The dipole is the whole cell's, and is positive where its positive end is on top.", "in_order": [{"state": "the surface before the step", "is": "a minimum", "lengths_Å": {"Si49–Si46": 2.36}, "stiff_vibrations_per_cm": [2157, 2159], "bonded_neighbours_Å": {"Si46": "Si37 2.36, Si39 2.36, Si49 2.36, Si28 2.37", "Si49": "Si58 2.34, Si56 2.34, Si46 2.36, I84 2.49"}, "loewdin_charges_e": {"Si46": 0.02, "Si49": 0.18, "mean of all atoms": 0.04}, "gap_eV": {"r²SCAN+rVV10": 2.06, "HSE06-D3(BJ)": 2.5}, "band_edges_from_the_vacuum_eV": {"r²SCAN+rVV10": {"highest_filled": -5.45, "lowest_empty": -3.39}, "HSE06-D3(BJ)": {"highest_filled": -5.7, "lowest_empty": -3.2}}, "dipole_e_Å": -0.11}, {"state": "the arriving gas", "is": "an atom of I", "bonded_neighbours_Å": {"I85": "none"}, "loewdin_charges_e": {"I85": 0.01, "mean of all atoms": 0.01}, "moments_muB": {"molecule": 1.0, "I85": 1.0}}, {"state": "the path's start", "is": "a minimum", "energy_eV": -0.54, "lengths_Å": {"Si49–I85": 4.22, "Si49–Si46": 2.36}, "stiff_vibrations_per_cm": [2175, 2177], "bonded_neighbours_Å": {"Si46": "Si39 2.36, Si37 2.36, Si49 2.36, Si28 2.37", "Si49": "Si58 2.34, Si56 2.34, Si46 2.36, I84 2.52", "I85": "I84 3.25"}, "loewdin_charges_e": {"Si46": 0.03, "Si49": 0.16, "I85": -0.23, "mean of all atoms": 0.04}, "moments_muB": {"cell": 1.0, "I85": 0.68, "I84": 0.27}, "gap_eV": {"r²SCAN+rVV10": 0.87, "HSE06-D3(BJ)": 1.32}, "dipole_e_Å": -0.48, "other_bonds_since_the_reactants": "I84–I85 formed"}, {"state": "the saddle", "is": "a saddle", "energy_eV": 0.21, "lengths_Å": {"Si49–I85": 2.9, "Si49–Si46": 2.72}, "angles_deg": {"Si46–Si49–I85": 178}, "imaginary_wavenumber_per_cm": 186, "stiff_vibrations_per_cm": [2204, 2204], "bonded_neighbours_Å": {"Si46": "Si28 2.37, Si39 2.38, Si37 2.38, Si49 2.72", "Si49": "Si56 2.37, Si58 2.37, Si46 2.72, I84 2.47, I85 2.90", "I85": "Si49 2.90"}, "loewdin_charges_e": {"Si46": 0.02, "Si49": 0.19, "I85": -0.23, "mean of all atoms": 0.04}, "moments_muB": {"cell": 1.0, "I85": 0.31, "Si46": 0.17}, "gap_eV": {"r²SCAN+rVV10": 0.21, "HSE06-D3(BJ)": 0.49}, "dipole_e_Å": -0.45}, {"state": "the path's end", "is": "a minimum", "energy_eV": -0.38, "lengths_Å": {"Si49–I85": 2.49, "Si49–Si46": 3.95}, "stiff_vibrations_per_cm": [2156, 2157], "bonded_neighbours_Å": {"Si46": "Si28 2.34, Si37 2.34, Si39 2.34", "Si49": "Si56 2.37, Si58 2.37, I84 2.46, I85 2.49", "I85": "Si49 2.49"}, "loewdin_charges_e": {"Si46": 0.0, "Si49": 0.3, "I85": -0.1, "mean of all atoms": 0.04}, "moments_muB": {"cell": 1.0, "Si46": 0.51}, "gap_eV": {"r²SCAN+rVV10": 1.09, "HSE06-D3(BJ)": 1.43}, "dipole_e_Å": -0.2}]}, "structures": {"about": "Positions in Å of the reacting groups and the atoms that hold them, with the vacuum along +z. The minima and saddles are r²SCAN+rVV10's. The slab is periodic in its plane, so two bonded atoms may be printed a cell apart.", "the path's start": "Si28 5.77 4.07 11.07; Si37 3.84 1.35 12.99; Si39 7.69 1.35 12.99; Si46 5.77 2.70 13.00; Si49 5.77 4.20 14.83; Si56 3.81 5.48 14.86; Si58 7.72 5.48 14.86; I84 5.77 3.03 17.07; I85 5.79 5.83 18.73", "the saddle": "Si28 5.77 4.06 11.10; Si37 3.87 1.39 13.04; Si39 7.66 1.39 13.04; Si46 5.77 2.83 13.12; Si49 5.77 4.46 15.30; Si56 3.69 5.53 14.89; Si58 7.84 5.53 14.89; I84 5.77 2.50 16.81; I85 5.77 6.09 17.70", "the path's end": "Si28 5.77 4.07 11.05; Si37 3.84 1.35 13.00; Si39 7.69 1.35 13.00; Si46 5.77 2.68 12.93; Si49 5.77 5.12 16.03; Si56 3.70 5.66 15.00; Si58 7.83 5.66 15.00; I84 5.76 2.76 16.74; I85 5.77 6.38 18.18"}, "run_times": ["r²SCAN+rVV10 relaxation, with the learned potential PET-MAD choosing the steps, 9 runs (84 to 85 atoms): 41 to 782 s each on 16 vCPUs (AMD EPYC, Intel Xeon).", "r²SCAN+rVV10 single point, with a search for lower electronic states, 12 runs (84 to 85 atoms): 55 to 362 s each on 16 vCPUs (AMD EPYC, Intel Xeon, Intel Xeon 6975P-C, Intel Xeon Platinum 8259CL).", "search for the step's paths with the learned potential PET-MAD and D3(BJ) (85 atoms): 299 s on 16 vCPUs (AMD EPYC).", "starts for a second search with the learned potential PET-MAD and D3(BJ) (85 atoms): 83 s on 8 vCPUs (Intel Xeon).", "searches for saddles and their ends with a learned potential, and not DFT (85 atoms): 16 s on one shared H100.", "single points on a second search's paths with the learned potential PET-MAD and D3(BJ) (85 atoms): 31 s on 4 vCPUs (AMD EPYC).", "r²SCAN+rVV10 relaxation of a molecule in the DFT code, with the learned potential PET-MAD choosing the steps (1 atoms): 49 s on 8 vCPUs (AMD EPYC).", "r²SCAN+rVV10 single point of a molecule in the DFT code, with a search for lower electronic states (1 atoms): 74 s on 8 vCPUs (AMD EPYC).", "r²SCAN+rVV10 search for saddles and their ends in the DFT code, with the learned potential PET-MAD choosing the steps (85 atoms): 807 s on 16 vCPUs (AMD EPYC).", "search for the lowest product with the learned potential PET-MAD and D3(BJ) (85 atoms): 97 s on 16 vCPUs (Intel Xeon).", "first guesses at the step's saddles with the learned potential PET-MAD and D3(BJ) (85 atoms): 123 s on 16 vCPUs (AMD EPYC).", "relaxations with a learned potential, and not DFT (85 atoms): 6 s on one shared H100.", "checks of the proposed structures with the learned potential PET-MAD and D3(BJ) (85 atoms): 18 s on 8 vCPUs (Intel Xeon).", "rev-vdW-DF2 single point of a molecule in the DFT code, with a search for lower electronic states (1 atoms): 57 s on 8 vCPUs (AMD EPYC).", "RPBE single point of a molecule in the DFT code, with a search for lower electronic states (1 atoms): 26 s on 8 vCPUs (AMD EPYC).", "HSE06-D3(BJ) single point of a molecule in the DFT code, with a search for lower electronic states (1 atoms): 38 s on 8 vCPUs (AMD EPYC).", "rev-vdW-DF2 single point, with a search for lower electronic states (84 atoms): 68 s on 16 vCPUs (AMD EPYC).", "RPBE single point, with a search for lower electronic states (84 atoms): 103 s on 16 vCPUs (Intel Xeon Platinum 8259CL).", "HSE06-D3(BJ) single point, with a search for lower electronic states (84 atoms): 15 s on one H100.", "rev-vdW-DF2 single points on 3 structures in the DFT code, with a search for lower electronic states (85 atoms): 416 s on 16 vCPUs (Intel Xeon).", "RPBE single points on 3 structures in the DFT code, with a search for lower electronic states (85 atoms): 228 s on 16 vCPUs (Intel Xeon 6975P-C).", "HSE06-D3(BJ) single points on 3 structures in the DFT code, with a search for lower electronic states (85 atoms): 42 s on one H100.", "r²SCAN+rVV10 force constants by finite differences in the DFT code, 4 runs (84 to 85 atoms): 612 to 1,966 s each on 16 vCPUs (AMD EPYC, Intel Xeon, Intel Xeon 6975P-C).", "r²SCAN+rVV10 force constants by finite differences in the DFT code (1 atoms): 93 s on 8 vCPUs (AMD EPYC).", "search for open lines to the bond with the learned potential PET-MAD and D3(BJ) (85 atoms): 431 s on 16 vCPUs (AMD EPYC).", "r²SCAN+rVV10 search for a direct attack in the DFT code, with the learned potential PET-MAD choosing the steps, 5 runs (85 atoms): 1,154 to 2,978 s each on 16 vCPUs (AMD EPYC, Intel Xeon).", "search for an intact product with the learned potential PET-MAD and D3(BJ) (85 atoms): 337 s on 16 vCPUs (AMD EPYC).", "single points of a molecule or a capped cluster in HSE06-D3(BJ), ωB97M-V, r²SCAN+rVV10, in a triple-zeta basis, in the DFT code, 5 runs (1 to 24 atoms): 7 to 173 s each on 8 vCPUs (AMD EPYC, AMD EPYC 9755, Intel Xeon).", "CCSD(T) of a molecule or a capped cluster in a triple-zeta basis, with MP2 in a quadruple-zeta one, in the DFT code (23 atoms): 259 s on 16 vCPUs (AMD EPYC 9755).", "CCSD(T) of a molecule or a capped cluster in a triple-zeta basis, with MP2 in a quadruple-zeta one, in the DFT code (1 atoms): 23 s on 8 vCPUs (Intel Xeon).", "CCSD(T) of a molecule or a capped cluster in a triple-zeta basis, with MP2 in a quadruple-zeta one, in the DFT code, 3 runs (24 atoms): 522 to 2,768 s each on 32 vCPUs (AMD EPYC, Intel Xeon)."]}